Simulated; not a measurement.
{"subject": "Segregation of Mg to the coherent interface of Cu(111) with two sheets of h-BN", "series": ["Guests at the coherent interface of Cu(111) with two sheets of h-BN, in which the guest changes", "Mg at the interfaces of Cu (fcc), in which the other material or the faces that meet changes"], "method": "Plane-wave PAW r²SCAN+rVV10, at a cutoff of 510 eV, with no spin–orbit coupling, zero-point energy or entropy. The periodic cell has 132 sites and one guest for every 0.66 nm² of the interface, 8.7 Å from its images. Its size is fixed, and its second interface, whose atoms are held, is 15.4 Å away across the Cu. The learned potential PET-MAD proposed forms at the interface from 17 starts. r²SCAN+rVV10 relaxed 5 of those forms, mostly the likeliest to be lowest. The perfect crystal, in a cell of 108 sites, was searched likewise. The starts had the guest both on sites and in holes, and an atom that it replaces goes to the perfect crystal. A guest beside a vacancy wasn't tried, and a large one may lie lower there. Nor was it tried on the sites of the BN or inside that, where it may lie lower. Relaxations ran to 0.015 eV/Å, looser than the program's default, on 6 k-points with a Gaussian smearing of 0.25 eV. Each energy is a single point on 37 k-points, at a smearing of 0.15 eV, with a search for lower electronic states, extrapolated to no smearing. In those the program solves a few k-points and interpolates to the rest, which isn't its default, and the search's trials take a coarser mesh. The other cells' meshes are about as dense. The other methods are such single points on r²SCAN+rVV10's lowest structures, scaled to their own volume of Cu: rev-vdW-DF2 (480 eV, lengths × 1.0138) and RPBE+D4 (480 eV, lengths × 0.998). Neighbours are an element's atoms up to 1.25 times as far as its nearest. A segregation energy is a form's energy less that of the guest's lowest form in the perfect crystal, so a negative one means that the interface binds it. Whether the guest would dissolve or precipitate isn't tested.", "known_errors": "In our tests on 6 cases at interfaces, twice the area moved the lowest segregation energy by 0.04 eV on average (8% of the mean size, and at most 0.11 eV), and the change in the work of separation by 0.07 eV on average (8% of the mean size, and at most 0.18 eV). Harder searches on other potentials found a form over 0.05 eV lower, in the bulk or at the interface, in none of 20 random cases, and on the faces in 4 of 20. None of those tests had a compound wire or SiO2. ", "lab_check": "Too few measurements could be compared to pass or fail our segregation energies at interfaces. Against the only one, a loosely measured enthalpy at Al's interface with Al₂O₃, r²SCAN bound the guest too weakly, by 57% of the measured size.", "clean_interface": {"method": "r²SCAN+rVV10", "surface_cells_of_wire_and_partner": [1, 1], "angle_between_their_shortest_lattice_vectors_deg": 0.0, "wire_strain_percent": 0, "partner_principal_strains_percent": [0.7, 0.7], "wire_thickness_A": 15.4, "partner_thickness_A": 6.4, "wire_atoms_in_a_full_layer": 12, "wire_atoms_added_at_the_interface": 0, "wires_outer_layers": [{"atoms": 12, "spacing_from_the_partners_first_layer_A": 3.12}], "pairs_across_the_interface": {"Cu-B": {"shortest_A": 3.44}, "Cu-N": {"shortest_A": 3.13}}, "work_of_separation_J_m2": 0.53, "work_of_parting_one_layer_within_the_wire_J_m2": 3.28, "found_by": "learned potentials' searches over translations and the number of the wire's atoms, with the lowest forms relaxed in r²SCAN+rVV10. The orientation and termination were chosen, and the interface was kept sharp."}, "doubts": ["Some of these results are doubtful; see the notes after them."], "in_the_perfect_crystal": [{"form": "in place of Cu", "r²SCAN+rVV10": {"site_without_the_guest": {"neighbours": "12 Cu at a mean 2.52 Å", "Voronoi_volume_A3": 11.3}, "guest_to_neighbours_A": {"Cu": [2.57, 2.57, 2.57, 2.57, 2.57, 2.57, 2.57, 2.57, 2.57, 2.57, 2.57, 2.57]}, "guest_Voronoi_volume_A3": 12.0, "largest_move_of_the_host_A": 0.05, "guest_Bader_charge_e": 1.59}}], "at_the_interface": [{"form": "in place of Cu, 1.6 Å from the plane (the roomiest site)", "such_places_per_nm2": 18.22, "r²SCAN+rVV10": {"site_without_the_guest": {"neighbours": "9 Cu at a mean 2.51 Å, 1 N at a mean 3.13 Å and 6 B at a mean 3.85 Å", "Voronoi_volume_A3": 13.8}, "guest_off_that_site_A": 0.52, "guest_to_neighbours_A": {"N": [2.53], "Cu": [2.62, 2.62, 2.62, 2.62, 2.62, 2.62, 2.9, 2.9, 2.9], "B": [3.02, 3.02, 3.02]}, "guest_Voronoi_volume_A3": 15.2, "largest_move_of_the_host_A": 0.08, "guest_Bader_charge_e": 1.57, "segregation_energy_eV": -0.53}}, {"form": "in place of Cu, 3.6 Å from the plane (the tightest site)", "such_places_per_nm2": 18.22, "r²SCAN+rVV10": {"site_without_the_guest": {"neighbours": "12 Cu at a mean 2.51 Å", "Voronoi_volume_A3": 11.2}, "guest_to_neighbours_A": {"Cu": [2.56, 2.56, 2.56, 2.56, 2.56, 2.56, 2.56, 2.56, 2.56, 2.59, 2.6, 2.6]}, "guest_Voronoi_volume_A3": 12.0, "largest_move_of_the_host_A": 0.13, "guest_Bader_charge_e": 1.59, "segregation_energy_eV": -0.03}}, {"form": "interstitial, on the plane", "such_places_per_nm2": 18.22, "r²SCAN+rVV10": {"nearest_site_of_the_clean_cell_A": 2.1, "guest_to_neighbours_A": {"N": [2.32, 2.33, 2.33], "Cu": [2.41, 2.41, 2.41], "B": [2.42, 2.42, 2.42]}, "guest_Voronoi_volume_A3": 14.0, "largest_move_of_the_host_A": 0.39, "guest_Bader_charge_e": 1.59, "segregation_energy_eV": 0.62}}, {"form": "interstitial, on the plane", "such_places_per_nm2": 18.22, "r²SCAN+rVV10": {"nearest_site_of_the_clean_cell_A": 1.53, "guest_to_neighbours_A": {"B": [2.16], "N": [2.37, 2.37, 2.38], "Cu": [2.39, 2.4, 2.4]}, "guest_Voronoi_volume_A3": 14.6, "largest_move_of_the_host_A": 0.63, "guest_Bader_charge_e": 1.59, "segregation_energy_eV": 0.8}}, {"form": "on a site of Cu, whose atom it has pushed into a hole, 1.6 Å from the plane", "such_places_per_nm2": 18.22, "r²SCAN+rVV10": {"site_without_the_guest": {"neighbours": "9 Cu at a mean 2.51 Å, 1 N at a mean 3.13 Å and 6 B at a mean 3.85 Å", "Voronoi_volume_A3": 13.8}, "guest_off_that_site_A": 0.34, "guest_to_neighbours_A": {"Cu": [2.61, 2.61, 2.62, 2.62, 2.63, 2.63, 2.81, 2.83, 2.85, 2.85], "N": [2.96], "B": [3.26, 3.36, 3.38, 4.07]}, "guest_Voronoi_volume_A3": 15.8, "largest_move_of_the_host_but_for_the_pushed_atom_A": 0.43, "guest_Bader_charge_e": 1.55, "segregation_energy_eV": 0.85}}], "lowest_form": {"segregation_energy_eV": {"r²SCAN+rVV10": -0.53, "rev-vdW-DF2": -0.45, "RPBE+D4": -1.02}, "agreement": "The methods agree on the sign. In r²SCAN+rVV10, rev-vdW-DF2 and RPBE+D4 the interface binds the guest. They span 0.57 eV, or 56% of the largest."}, "cohesion": {"method": "The cell is parted between its two materials by 13 Å of vacuum, with a dipole correction, and relaxed. The change in the work of separation is the guest's energy on the faces less that in its lowest form at the interface (Rice and Wang's measure), so a positive one strengthens it and a negative one embrittles it. This is ideal brittle parting, with no plasticity, and it matters only as far as the guest gathers there. r²SCAN+rVV10 relaxed 7 of the potential's forms on the faces. The two materials stay joined at the cell's second interface.", "lab_check": "This sort missed its lab check, of the sign of a guest's effect on adhesion. With the guest in the lowest form that counted on either face, r²SCAN (in some cases r²SCAN+rVV10) had the right sign in 12 of 13 cases where it lowers a measured adhesion, and in 6 of 11 where it raises one (3 of 11 before we found values on oxides' faces unsound, and stopped counting them). With the guest kept on the wire's face those were 9 of 13 and 9 of 11. Most of the measurements are loose, and a bare face can be far more reactive than a real one.", "with_the_guest_on_the_face_of_the_wire": {"form": "in place of Cu, 0.6 Å beyond the outermost plane of the face of Cu", "r²SCAN+rVV10": {"site_without_the_guest": {"neighbours": "9 Cu at a mean 2.51 Å"}, "guest_off_that_site_A": 0.6, "guest_to_neighbours_A": {"Cu": [2.63, 2.63, 2.63, 2.63, 2.63, 2.63, 2.96, 2.96, 2.96]}, "largest_move_of_the_host_A": 0.05, "guest_Bader_charge_e": 1.48, "change_in_work_function_eV": -0.25, "segregation_energy_eV": -0.69}, "change_in_work_of_separation_eV_per_guest": {"r²SCAN+rVV10": -0.16, "rev-vdW-DF2": -0.09, "RPBE+D4": -0.23}, "at_this_coverage": {"r²SCAN+rVV10": {"J_m2": -0.04, "percent_of_the_clean_work": -7.3}}, "agreement": "The methods agree on the sign. In r²SCAN+rVV10, rev-vdW-DF2 and RPBE+D4 it lowers the work of separation of the interface. They span 0.14 eV, or 61% of the largest."}, "with_the_guest_on_the_face_of_the_other_material": {"form": "added, 3.6 Å beyond the outermost plane of the face of BN", "r²SCAN+rVV10": {"guest_to_neighbours_A": {"B": [3.87, 3.88, 3.89, 4.61, 4.62, 4.63], "N": [3.88, 3.88, 3.89, 4.61, 4.62, 4.63]}, "largest_move_of_the_host_A": 0.02, "guest_Bader_charge_e": 0.06, "change_in_work_function_eV": 0.13, "segregation_energy_eV": 1.58}, "change_in_work_of_separation_eV_per_guest": {"r²SCAN+rVV10": 2.11, "rev-vdW-DF2": 1.8, "RPBE+D4": 1.52}, "at_this_coverage": {"r²SCAN+rVV10": {"J_m2": 0.51, "percent_of_the_clean_work": 96.8}}, "agreement": "The methods agree on the sign. In r²SCAN+rVV10, rev-vdW-DF2 and RPBE+D4 it raises the work of this parting, which isn't the easiest. They span 0.59 eV, or 28% of the largest."}}, "structure": {"about": "The lowest form at the interface, relaxed in r²SCAN+rVV10, in Å, from the guest outwards. The interface is normal to z.", "cell": [[7.552, 4.36, 0.0], [-7.552, 4.36, 0.0], [-1.259, 0.727, 21.776]], "atoms": "Mg 0.00 0.00 0.00; N 0.00 0.00 2.53; Cu 1.29 -2.22 -0.54; Cu -1.28 2.22 -0.54; Cu -2.57 0.00 -0.54; Cu 2.57 0.00 -0.54; Cu -1.29 -2.22 -0.54; Cu 1.28 2.23 -0.54; Cu -1.25 0.72 -2.52; Cu 0.00 -1.44 -2.52; Cu 1.25 0.72 -2.52; B -1.27 0.73 2.64; B 1.28 0.73 2.64; B 0.00 -1.47 2.64; N -1.26 2.18 2.67; N -2.51 0.00 2.67; N 1.26 2.18 2.67; N -1.25 -2.18 2.67; N 2.52 0.00 2.67; N 1.26 -2.18 2.67; Cu -2.51 -1.45 -2.56; Cu 0.00 2.90 -2.56; Cu 2.52 -1.45 -2.56; B 0.00 2.91 2.66; B -2.51 -1.46 2.66; B 2.52 -1.46 2.66; Cu 0.00 -4.36 -0.52; Cu 3.77 2.18 -0.52; Cu 3.78 -2.18 -0.53; Cu -3.78 0.73 -2.57; Cu 1.26 -3.64 -2.57; Cu 3.78 0.73 -2.57; B -2.52 2.91 2.67; B -3.77 0.73 2.67; B 3.78 0.73 2.67; Cu -1.25 -0.73 -4.59; Cu 0.01 1.45 -4.59; Cu 1.26 -0.73 -4.59; Cu -5.03 0.00 -0.53; Cu 5.03 0.00 -0.53; N -3.77 2.18 2.67; N 0.00 4.36 2.67; N -3.77 -2.18 2.67; Cu -2.51 1.45 -4.60; Cu 0.01 -2.91 -4.60; Cu 2.52 1.45 -4.60; N -5.03 0.00 2.68; N 5.04 0.00 2.68; Cu -5.03 -1.45 -2.57; Cu 5.03 -1.45 -2.57; B -5.03 -1.45 2.67; B 0.01 -0.01 5.88; Cu -3.77 -0.73 -4.61; Cu -2.51 -2.91 -4.61; Cu 1.27 3.63 -4.61; Cu 2.52 -2.91 -4.61; Cu 3.78 -0.73 -4.61; N -1.25 0.72 5.87; N 1.27 0.72 5.87; N 0.01 -1.46 5.87; B -2.51 0.00 5.88; B -1.25 2.17 5.88; B 1.27 2.17 5.88; B -1.25 -2.19 5.88; B 2.53 -0.01 5.88; B 1.27 -2.19 5.88; N -2.51 -1.46 5.87; N 0.01 2.90 5.87; N 2.53 -1.46 5.87; Cu 0.00 0.00 -6.65; Cu 6.30 0.72 -2.57; B -6.29 0.72 2.67; B 6.30 0.72 2.67; N -2.51 2.90 5.87; N -3.77 0.72 5.87; N 3.79 0.72 5.87; Cu -1.25 2.18 -6.65; Cu -2.51 0.00 -6.65; Cu -1.25 -2.18 -6.65; Cu 1.26 2.18 -6.65; Cu 1.26 -2.18 -6.65; Cu 2.52 0.00 -6.65; B -3.77 2.17 5.88; B 0.01 4.35 5.88; B 3.79 2.17 5.88; B -5.03 0.00 5.88; B 5.04 -0.01 5.88; Cu 6.30 -0.73 -4.61; N -5.02 -1.46 5.87; Cu 0.00 -4.36 -6.66; Cu 3.78 2.18 -6.66; Cu 3.78 -2.18 -6.66; Cu -5.03 0.00 -6.66; Cu 5.04 0.00 -6.66; N -6.28 0.72 5.87; N 6.30 0.72 5.87; Cu -1.25 0.72 -8.71; Cu 1.26 0.72 -8.71; Cu 0.00 -1.45 -8.71; Cu -1.25 0.72 8.99; Cu 1.27 0.72 8.99; Cu 0.01 -1.46 8.99; Cu -2.51 -1.46 -8.71; Cu 0.00 2.91 -8.71; Cu 2.52 -1.46 -8.71; Cu -2.51 -1.46 8.99; Cu 0.01 2.90 8.99; Cu 2.53 -1.46 8.99; Cu -3.77 0.72 -8.71; Cu -1.25 -3.63 -8.71; Cu 2.52 2.90 -8.71; Cu 1.26 -3.63 -8.71; Cu 3.78 0.72 -8.71; Cu -2.51 2.90 8.99; Cu -3.77 0.72 8.99; Cu 3.79 0.72 8.99; Cu 5.04 -1.46 -8.71; Cu -5.02 -1.46 8.99; Cu 0.01 1.45 -10.75; Cu -1.25 -0.73 -10.75; Cu 1.27 -0.73 -10.75; Cu -6.28 0.72 8.99; Cu 6.30 0.72 8.99; Cu -2.51 1.45 -10.75; Cu 0.01 -2.91 -10.75; Cu 2.53 1.45 -10.75; Cu -3.77 -0.73 -10.75; Cu 2.53 -2.91 -10.75; Cu 3.79 -0.73 -10.75; Cu 5.04 1.45 -10.75; Cu -6.28 -0.73 -10.75; Cu 6.30 -0.73 -10.75"}, "notes_on_the_results": {"doubts": ["In RPBE+D4, at the interface, the program questioned a state or an energy (dispersion_reference_change)."]}, "run_times": ["r²SCAN+rVV10 stresses of the perfect crystal, for its lattice, in the DFT code (1 atoms): 5 s on 16 vCPUs (AMD EPYC).", "relaxations with the learned potential PET-MAD, which propose the guest's sites, 3 runs (108 to 132 atoms): 97 to 294 s each on 16 vCPUs (AMD EPYC).", "r²SCAN+rVV10 relaxation, 21 runs (108 to 133 atoms): 99 to 1,428 s each on 8 vCPUs (AMD EPYC, AMD EPYC 9755, Intel Xeon).", "r²SCAN+rVV10 single point, with a search for lower electronic states, in the DFT code, 10 runs (108 to 133 atoms): 555 to 1,675 s each on 16 vCPUs (AMD EPYC, AMD EPYC 9755, Intel Xeon).", "rev-vdW-DF2 stresses of the perfect crystal, for its lattice, in the DFT code (1 atoms): 6 s on 16 vCPUs (AMD EPYC).", "rev-vdW-DF2 single point, with a search for lower electronic states, in the DFT code, 5 runs (108 to 133 atoms): 297 to 2,190 s each on 16 vCPUs (AMD EPYC, Intel Xeon).", "RPBE+D4 stresses of the perfect crystal, for its lattice, in the DFT code (1 atoms): 6 s on 16 vCPUs (AMD EPYC).", "RPBE+D4 single point, with a search for lower electronic states, in the DFT code, 5 runs (108 to 133 atoms): 388 to 777 s each on 16 vCPUs (AMD EPYC 9755, Intel Xeon).", "rev-vdW-DF2 single point, with a search for lower electronic states, in the DFT code, 2 runs (132 atoms): 23 to 46 s each on one H100.", "RPBE+D4 single point, with a search for lower electronic states, in the DFT code, 2 runs (132 atoms): 21 to 36 s each on one H100.", "r²SCAN+rVV10 single point, with a search for lower electronic states, in the DFT code (132 atoms): 70 s on one H100."]}